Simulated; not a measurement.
{"material": "amorphous SiO₂/largely crystalline HfO₂ with an oxide layer of 75% Ca and 25% Sr", "family": "dipole layers between amorphous silica and largely crystalline hafnia", "design": {"dopant": "Sr", "codopant": "Ca", "share": 75}, "added_cations_1e14_per_cm2": {"Ca": 5.44, "Sr": 1.81}, "method": "Learned potentials made this structure. NEP89 quenched the two films, and PET-MAD relaxed them, and then, with every mass set to 25 u, melted the middle of the stack at 5000 K, held it at 3200 K for 4.5 ps, cooled it to 1400 K in 9 ps and then to 100 K, and relaxed it. r²SCAN at 500 eV (PAW, Γ point, dipole correction) then relaxed it for up to 12 steps, towards 0.12 eV/Å. Atoms tagged 0 stayed where the potentials put them, and those tagged 2 moved as one body. The undoped stacks' and crystalline oxides' values were calculated beforehand in the DFT code, with the same PAW files. A threshold shift is the vacuum step of a blank, which is the same stack with a layer of HfO₂, less this stack's.", "check_against_measurements": "This method missed its check: for six elements, differences between mean shifts were 0.32 V off, where 0.25 was allowed and predicting no change gives 0.44. That supports a large change's direction, and not its size. The other quantities are unchecked. No measured shift was compared for Ca. Measured with Sr alone, in other stacks: the most negative of five caps of unknown dose (Kirsch et al., Applied Physics Letters, 2008), whose shifts were 0.25 to 0.6 V in size (Sivasubramani et al., VLSI Symposium 2007).", "limits": "There is no silicon channel, gate metal or fixed charge, and the layer was put at the interface by hand. The potentials have no explicit long-range electrostatics. PET-MAD's energies favour large dipoles more than r²SCAN's do, so it probably exaggerates differences between layers. The slab's free faces can set its gap. The melt's height is fixed by an assumed volume for each oxide, which the added thickness mostly repeats.", "note": "This is one small glass. Its step scatters from glass to glass by 0.6 to 1.2 V, depending on the layer, so only the mean of many is a prediction. A state's shares are as the DFT code divides it among the atoms, and another division would give other shares.", "zero_of_the_shifts": "The blank only adds HfO₂ to HfO₂, which should shift nothing, yet its vacuum step lies 0.26 ± 0.05 V from that of the stack with no layer, for an unknown cause. So the zero of these shifts is unsure by about that much, and those from the blank were mostly more negative than the measured ones.", "threshold_shift_of_all_cells_V": {"mean": -0.994, "standard_error": 0.088, "cells": 128, "mean_from_the_stack_with_no_layer": -0.729}, "r2SCAN": {"vacuum_step_hafnia_less_silica_eV": -0.217, "slab_gap_eV": 4.42, "highest_filled_state_shares": {"Si": 0.0, "O": 0.95, "Hf": 0.04, "Ca": 0.01, "Sr": 0.0}, "lowest_empty_state_shares": {"Si": 0.06, "O": 0.51, "Hf": 0.38, "Ca": 0.04, "Sr": 0.01}, "threshold_shift_V": -1.866, "largest_force_left_eV_per_angstrom": 0.089, "dopants": {"Ca": {"effective_coordination_number": 4.45, "oxygen_bond_angstrom": 2.337, "share_of_its_oxygens_on_Si": 0.6, "share_of_its_oxygens_on_Hf": 0.5}, "Sr": {"effective_coordination_number": 6.07, "oxygen_bond_angstrom": 2.595, "share_of_its_oxygens_on_Si": 0.62, "share_of_its_oxygens_on_Hf": 0.38}}, "Si_O_Si_bridges": 42, "oxygens_on_one_Si": 12, "O_O_bonds": 0}, "structure_from_the_learned_potentials": {"cell_angstrom": [10.5, 10.5, 29.0], "elements": "Si Si Si O O Si O Si O O O O O Si O Si O Si O O O Si O O Si O O O O O Si Si Si O Si Si O Si O O O O Si O Si O O O O O Si Si O O O Si Si O O O Si O O Si O O O O O O O O Hf O O O Hf O O O O O O O O O O O Hf Hf O O O O Hf O Hf Hf Hf Hf Hf O O O O Hf O Hf O Hf Hf O O O O Hf O O Hf O Hf Hf Hf O O Hf Hf O Hf Hf O O O O Hf O O O O O O O O O O Ca Ca O O Sr Ca Ca Ca O O Sr O Ca O O", "tags": "1000001001111010101000100000111111001100000110100011111111101111011010001222122122122221111112211121212112121222112111222112211122122121112212211111111111111111", "positions_angstrom": [[4.549, 4.992, 11.678], [4.351, 6.326, 8.965], [2.448, 8.462, 8.116], [2.838, 4.144, 6.276], [7.627, 9.33, 5.418], [5.653, 1.527, 7.866], [5.274, 0.634, 9.161], [7.677, 0.293, 6.113], [6.146, 0.677, 6.546], [10.284, 2.114, 12.735], [6.021, 1.555, 15.873], [4.132, 6.121, 10.57], [2.328, 3.012, 14.595], [7.079, 5.138, 6.218], [7.52, 9.164, 10.971], [1.261, 4.443, 6.526], [10.408, 3.495, 10.466], [0.442, 7.311, 6.467], [3.844, 9.814, 11.124], [1.574, 8.473, 6.733], [0.241, 3.421, 5.725], [9.214, 2.897, 6.041], [8.667, 4.136, 12.299], [8.537, 1.519, 5.382], [8.112, 7.9, 6.048], [5.745, 7.101, 8.807], [7.882, 7.853, 7.669], [10.353, 6.924, 7.918], [0.806, 4.411, 12.886], [0.296, 0.246, 14.441], [0.249, 7.352, 9.468], [8.154, 0.149, 11.286], [8.386, 7.769, 11.187], [0.63, 5.98, 10.222], [7.291, 6.694, 8.658], [4.309, 4.074, 6.955], [6.022, 5.073, 12.244], [6.684, 3.059, 15.956], [3.362, 9.729, 8.464], [4.557, 2.524, 7.267], [8.149, 4.062, 5.657], [8.451, 0.153, 7.531], [8.473, 1.536, 8.399], [9.465, 10.253, 12.191], [3.846, 0.094, 9.727], [7.405, 5.312, 7.81], [1.485, 8.37, 9.388], [3.285, 7.091, 8.03], [7.002, 2.208, 8.469], [9.685, 7.836, 5.614], [2.915, 9.656, 12.525], [10.125, 3.587, 12.077], [7.86, 6.577, 10.15], [2.416, 4.066, 10.112], [7.098, 1.022, 12.124], [0.211, 0.554, 12.873], [3.161, 2.784, 10.695], [8.682, 1.084, 9.974], [2.539, 2.511, 12.137], [4.376, 4.826, 8.389], [2.294, 3.727, 13.188], [8.552, 7.276, 12.689], [4.653, 3.438, 10.929], [0.934, 4.491, 9.72], [0.984, 4.418, 8.146], [2.999, 1.483, 9.793], [1.576, 0.087, 12.159], [9.368, 2.627, 7.639], [7.904, 3.439, 15.014], [7.318, 6.586, 5.484], [1.026, 5.926, 5.888], [5.529, 4.662, 6.029], [3.366, 10.07, 19.507], [3.878, 6.482, 21.796], [6.365, 1.236, 23.555], [3.878, 9.981, 21.797], [8.495, 3.039, 19.48], [6.407, 6.482, 21.598], [1.16, 6.478, 21.619], [7.373, 4.816, 19.425], [6.364, 4.733, 23.552], [3.565, 1.228, 23.615], [7.113, 3.037, 17.61], [8.805, 8.23, 23.618], [1.119, 4.728, 23.575], [6.365, 8.238, 23.548], [9.134, 2.975, 21.803], [5.538, 4.233, 15.99], [8.418, 9.983, 19.477], [7.45, 8.244, 16.864], [6.064, 8.648, 15.531], [1.661, 9.689, 18.567], [4.333, 10.228, 17.761], [6.407, 9.989, 21.594], [2.416, 6.479, 23.198], [9.288, 8.21, 16.114], [3.229, 6.344, 19.509], [0.456, 4.983, 18.202], [10.252, 1.227, 22.098], [0.664, 1.065, 18.469], [7.658, 9.98, 23.183], [4.022, 8.18, 19.917], [1.161, 9.98, 21.617], [7.183, 10.138, 17.706], [4.752, 1.164, 19.947], [2.416, 2.977, 23.198], [9.776, 10.098, 17.993], [10.249, 4.726, 22.101], [7.437, 8.155, 19.086], [7.657, 6.48, 23.185], [2.416, 9.979, 23.199], [9.134, 9.978, 21.801], [2.235, 1.382, 19.697], [6.894, 6.343, 17.172], [6.409, 2.978, 21.595], [3.477, 2.95, 19.69], [4.51, 2.918, 18.028], [9.812, 1.258, 20.035], [7.657, 2.976, 23.184], [3.565, 8.229, 23.614], [4.996, 4.731, 22.079], [5.858, 4.9, 17.982], [8.508, 6.567, 19.687], [1.162, 2.973, 21.616], [3.88, 2.98, 21.799], [0.369, 8.303, 17.573], [5.887, 1.134, 18.021], [7.374, 1.317, 19.508], [4.995, 8.233, 22.077], [4.997, 1.231, 22.078], [9.598, 6.502, 18.038], [1.12, 8.23, 23.575], [8.803, 4.726, 23.616], [9.768, 8.275, 20.037], [10.25, 8.229, 22.1], [9.835, 4.742, 20.042], [9.936, 3.014, 18.078], [1.691, 8.538, 16.124], [1.121, 1.231, 23.575], [8.807, 1.226, 23.617], [2.216, 4.376, 19.065], [9.135, 6.479, 21.806], [3.564, 4.731, 23.613], [1.578, 1.794, 16.915], [0.964, 4.786, 16.375], [3.996, 8.142, 16.441], [3.067, 3.862, 16.445], [1.561, 6.84, 18.55], [3.419, 4.866, 12.853], [0.238, 8.05, 14.015], [2.317, 0.375, 15.384], [6.974, 3.115, 11.222], [6.005, 10.495, 14.097], [3.813, 10.324, 13.734], [4.639, 4.773, 19.972], [10.329, 2.834, 15.414], [2.38, 8.237, 12.964], [7.557, 5.445, 13.739], [9.764, 8.161, 10.413], [4.176, 6.144, 17.767]]}, "structure_after_r2SCAN": {"cell_angstrom": [10.5, 10.5, 29.0], "elements": "Si Si Si O O Si O Si O O O O O Si O Si O Si O O O Si O O Si O O O O O Si Si Si O Si Si O Si O O O O Si O Si O O O O O Si Si O O O Si Si O O O Si O O Si O O O O O O O O Hf O O O Hf O O O O O O O O O O O Hf Hf O O O O Hf O Hf Hf Hf Hf Hf O O O O Hf O Hf O Hf Hf O O O O Hf O O Hf O Hf Hf Hf O O Hf Hf O Hf Hf O O O O Hf O O O O O O O O O O Ca Ca O O Sr Ca Ca Ca O O Sr O Ca O O", "tags": "1000001001111010101000100000111111001100000110100011111111101111011010001222122122122221111112211121212112121222112111222112211122122121112212211111111111111111", "positions_angstrom": [[4.517, 5.046, 11.642], [4.351, 6.326, 8.965], [2.448, 8.462, 8.116], [2.838, 4.144, 6.276], [7.627, 9.33, 5.418], [5.653, 1.527, 7.866], [5.262, 0.633, 9.16], [7.677, 0.293, 6.113], [6.146, 0.677, 6.546], [10.213, 2.201, 12.458], [5.67, 2.012, 15.615], [4.057, 6.167, 10.548], [2.249, 3.187, 14.565], [7.079, 5.138, 6.218], [7.493, 9.242, 10.9], [1.261, 4.443, 6.526], [10.218, 3.67, 10.345], [0.442, 7.311, 6.467], [3.774, 9.902, 11.162], [1.574, 8.473, 6.733], [0.241, 3.421, 5.725], [9.214, 2.897, 6.041], [8.653, 4.318, 12.34], [8.537, 1.519, 5.382], [8.112, 7.9, 6.048], [5.745, 7.101, 8.807], [7.882, 7.853, 7.669], [10.353, 6.924, 7.918], [0.82, 4.456, 12.714], [0.288, 0.625, 14.418], [0.241, 7.4, 9.457], [8.106, 0.224, 11.267], [8.351, 7.855, 11.142], [0.688, 6.059, 10.214], [7.291, 6.694, 8.658], [4.309, 4.074, 6.955], [5.995, 5.189, 12.163], [6.39, 3.474, 15.71], [3.362, 9.729, 8.464], [4.557, 2.524, 7.267], [8.149, 4.062, 5.657], [8.451, 0.153, 7.531], [8.473, 1.536, 8.399], [9.347, 10.339, 12.278], [3.825, 0.119, 9.722], [7.405, 5.312, 7.81], [1.471, 8.421, 9.375], [3.285, 7.091, 8.03], [7.002, 2.208, 8.469], [9.685, 7.836, 5.614], [2.84, 9.763, 12.567], [10.056, 3.724, 11.973], [7.871, 6.612, 10.142], [2.321, 4.049, 10.175], [7.021, 1.146, 12.009], [0.133, 0.699, 12.845], [3.154, 2.798, 10.69], [8.722, 1.092, 9.959], [2.599, 2.486, 12.159], [4.376, 4.826, 8.389], [2.271, 3.774, 13.114], [8.493, 7.4, 12.649], [4.63, 3.497, 10.893], [0.892, 4.556, 9.705], [0.984, 4.418, 8.146], [2.988, 1.516, 9.758], [1.411, -0.015, 12.136], [9.368, 2.627, 7.639], [7.682, 3.702, 14.821], [7.318, 6.586, 5.484], [1.026, 5.926, 5.888], [5.529, 4.662, 6.029], [3.05, 10.584, 19.181], [3.533, 7.012, 21.495], [6.02, 1.765, 23.254], [3.533, 10.511, 21.497], [8.152, 3.537, 19.21], [6.063, 7.012, 21.298], [0.816, 7.008, 21.319], [7.03, 5.324, 19.133], [6.02, 5.263, 23.252], [3.221, 1.758, 23.315], [6.769, 3.506, 17.357], [8.46, 8.759, 23.318], [0.775, 5.258, 23.275], [6.02, 8.768, 23.248], [8.79, 3.505, 21.503], [5.331, 4.714, 15.638], [8.053, 10.467, 19.173], [7.113, 8.691, 16.569], [5.821, 9.002, 15.133], [1.335, 10.214, 18.24], [3.914, 10.912, 17.427], [6.062, 10.518, 21.294], [2.072, 7.009, 22.898], [8.972, 8.714, 15.864], [2.942, 6.875, 19.113], [0.098, 5.453, 17.891], [9.908, 1.756, 21.798], [0.33, 1.554, 18.277], [7.313, 10.51, 22.882], [3.712, 8.698, 19.585], [0.817, 10.51, 21.317], [6.781, 10.591, 17.418], [4.43, 1.688, 19.648], [2.072, 3.507, 22.898], [9.424, 10.623, 17.725], [9.905, 5.256, 21.8], [7.099, 8.622, 18.791], [7.313, 7.009, 22.885], [2.072, 10.509, 22.899], [8.789, 10.507, 21.501], [1.913, 1.861, 19.497], [6.608, 6.781, 16.83], [6.065, 3.508, 21.295], [3.133, 3.457, 19.388], [4.19, 3.454, 17.728], [9.461, 1.803, 19.763], [7.313, 3.506, 22.884], [3.22, 8.759, 23.314], [4.651, 5.261, 21.779], [5.543, 5.38, 17.673], [8.185, 7.055, 19.406], [0.817, 3.503, 21.316], [3.536, 3.51, 21.499], [0.039, 8.779, 17.348], [5.547, 1.641, 17.769], [7.045, 1.802, 19.233], [4.65, 8.763, 21.776], [4.652, 1.761, 21.778], [9.256, 6.986, 17.741], [0.776, 8.76, 23.275], [8.459, 5.256, 23.316], [9.436, 8.794, 19.723], [9.906, 8.759, 21.8], [9.502, 5.255, 19.739], [9.561, 3.52, 17.788], [1.38, 8.797, 15.916], [0.776, 1.76, 23.275], [8.462, 1.755, 23.317], [1.889, 4.852, 18.686], [8.79, 7.008, 21.506], [3.219, 5.26, 23.313], [1.284, 2.384, 16.819], [0.585, 5.272, 16.031], [3.573, 8.306, 15.261], [2.727, 4.462, 16.268], [1.19, 7.295, 18.318], [3.398, 4.918, 12.811], [0.026, 8.328, 13.934], [2.32, 0.912, 15.528], [6.995, 3.28, 11.233], [5.82, 10.906, 13.965], [3.615, 10.536, 13.776], [4.294, 5.295, 19.656], [10.091, 3.161, 15.225], [2.532, 8.301, 13.138], [7.417, 5.712, 13.751], [9.748, 8.22, 10.387], [3.825, 6.563, 17.357]]}, "run_times": ["melt and quench of 2 cells with the learned potential PET-MAD, 64 runs (160 atoms): 1,913 to 5,039 s each on 4 vCPUs (AMD EPYC, Intel Xeon).", "r²SCAN relaxation, 128 runs (160 atoms): 140 to 830 s each on 16 vCPUs (AMD EPYC, Intel Xeon).", "HSE06 single point, 4 runs (160 atoms): 437 to 638 s each on 16 vCPUs (AMD EPYC)."]}